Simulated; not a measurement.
{"formula": "SrBiO3", "space_group": "C2/m", "property": "lattice thermal conductivity", "of": {"temperature_K": 300}, "method": {"name": "harmonic phonons by finite displacements in r²SCAN", "program": "Our DFT code for the forces and phonopy 4.13 for the interpolation, with our own scripts for the force constants and sums", "known_error": "In our tests of r²SCAN, 11 of 136 crystals with a measured structure had an imaginary mode, and in 7 crystals whose lowest mode was at 20i to 73i cm⁻¹, VASP's lay within 9 cm⁻¹ of it."}, "notes": ["Wavevectors q are in the reciprocal axes of the conventional cell.", "The vibrations are calculated without spin–orbit coupling, which can shift them with such heavy atoms."], "caution": "Some of these results are doubtful; see the notes after them.", "values": {"conductivity_W_per_m_K": null}, "structure": {"cell": {"a": 10.366, "b": 6.044, "c": 6.062, "beta": 124.71}, "sites": [["Sr", "4i", 0.2475, 0, 0.7265], ["Bi", "2a", 0, 0, 0], ["Bi", "2d", 0, 0.5, 0.5], ["O", "4i", 0.264, 0, 0.1539], ["O", "8j", 0.0637, 0.2569, 0.3272]], "relaxed_in": "r²SCAN", "starting_structure": "a calculated one from the Alexandria database"}, "ground_state": {"method": "r²SCAN", "program": "our DFT code", "energy_above_hull_meV_per_atom": 19, "magnetic_order": "none"}, "notes_on_the_results": {"notes": ["No conductivity was calculated, since the Boltzmann equation needs every phonon to be real.", "There are imaginary modes at 3 of the 6 wavevectors that were calculated. The lowest calculated mode is 89i cm⁻¹ at the zone-boundary point q = (1, 0, 0). It has 52% of its kinetic energy on O and 48% on Sr, and moves the atoms mostly along b. O moves furthest. So the crystal would distort at 0 K, unless zero-point motion prevents it. Heat can make such a structure stable, which harmonic phonons can't show.", "The remaining notes are on the crystal's structure and ground state.", "The crystal lies 19 meV per atom above another structure of this formula, a measured one (COD 1008815) in space group P2_1/c.", "At its size, the gap in r²SCAN is typically 20 to 40% too narrow, by our tests, and can be under half the real one."]}, "run_times": {"this_property": ["Our DFT code, r²SCAN single point (10 atoms, 384 k-points): 30 s on 4 vCPUs (AMD EPYC).", "Our DFT code, r²SCAN single point, 84 runs: from 14 s (10 atoms, 384 k-points) to 40 s (20 atoms, 192 k-points) on 16 vCPUs (AMD EPYC), summing to 38 min.", "Our DFT code, r²SCAN DFPT permittivity and Born charges with their ground state (10 atoms, 144 k-points, 8×8×8 k-mesh for the density and further k-points of its own for the field's response): 99 s on 16 vCPUs (AMD EPYC).", "phonopy, phonon spectrum and thermal properties from given force constants (10 atoms): 3 s on 4 vCPUs (Intel Xeon).", "phonopy, phonon density of states from given force constants (10 atoms): 2 s on 4 vCPUs (Intel Xeon).", "Together these used 10 vCPU-hours."]}}